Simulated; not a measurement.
{"material": "amorphous As₂₂Se₇₈", "family": "selector and phase-change alloys", "design": {"base": "Se", "second": "As", "second_percent": 22, "third": null, "third_percent": 0, "fourth": null, "fourth_percent": 0}, "nominal_atomic_percent": {"As": 22.0, "Se": 78.0}, "method": "A learned potential (a NEP) cooled 6 melts of about 100 atoms (starting temperature 1200 K) at 0.7 K/ps, under 0.3 GPa, and another, PET-MAD, annealed them. r²SCAN+rVV10 then relaxed each glass's atoms and volume at 0 K. The melts were cooled under a load, which was chosen to bring six trial glasses near their measured densities. So fast a quench leaves more disorder than a real glass has, and the composition may really crystallise or unmix. VASP then calculated the cells in r²SCAN+rVV10 at one k-point, without spin. A cell counts as relaxed if no force is over 0.15 eV/Å. A learned potential proposes how the ions follow a strain or a field, and directions in which it slides are pinned. That can leave one cell's modulus a fifth too high. The moduli are Voigt's averages, an upper bound. Neighbours are counted within 0.4 Å of the sum of their covalent radii but not across four-membered rings, and their means are over the atoms. The mean bond length averages each kind of bond's median. The formation energy is from the elements' crystals and molecules, whose runs had their own cutoff and k-meshes, with no correction. The electrons' responses are plain r²SCAN's. The spectrum is of independent electrons on a finer mesh, with the empty bands raised by HSE06's shift. Tauc's line is fitted where α is 100,000 to 400,000 per cm. The index is at 1550 nm, from that spectrum alone. The index leaves out the defects' absorption, below the Tauc gap or under 0.25 eV in r²SCAN. A nearly gapless cell's index can be a fifth from the others'.", "check_against_measurements": {"summary": "Against measurements on chalcogenide films and glasses, this method's mean error, and its root-mean-square error in a change, were: density 3% low and 4% (32 cases, and 1 with no value); Young's modulus 14% low and 20% (32 cases); index 7% high and 11% (18 cases); dielectric constant κ 4% high and 24% (8 cases, and 2 with no value); Tauc gap 22% low and 29% (27 cases). Over amorphous materials of all sorts, they were 1% high and 2% for 50 bond lengths, and 1% high and 13% for 53 coordination numbers. Between like materials the Tauc gap did no better than predicting no change. There were too few cases to judge dielectric constant κ. No formation energy or thermal conductivity was compared.", "properties": {"density": {"bar": "met", "least_change_taken_as_resolved": "10%"}, "Young's modulus": {"bar": "missed, with an error in a change of 20%, against a bar of 13% and 44% for predicting no change", "least_change_taken_as_resolved": "22%"}, "refractive index": {"bar": "missed, with an error in a change of 11%, against a bar of 3.5% and 22% for predicting no change", "least_change_taken_as_resolved": "13%"}, "mean bond length": {"bar": "missed, with an error in a change of 2.7% among films, against a bar of 2% and 22% for predicting no change", "least_change_taken_as_resolved": "4%"}, "mean coordination number": {"bar": "missed, with an error in a change of 13% (15% among films), against a bar of 10% and 69% for predicting no change", "least_change_taken_as_resolved": "17%"}}, "failed": {"Tauc gap, between like materials": "an error in a change of 29%, against a bar of 9% and 24% for predicting no change"}}, "remarks": ["Tauc's line is fitted to the cells' mean r²SCAN spectrum of independent electrons, raised by that much, where α is 100,000 to 400,000 cm⁻¹."], "density_g_per_cm3": {"mean": 4.29, "standard_error": 0.029, "cells": 6}, "youngs_modulus_gpa": {"mean": 12.529, "standard_error": 0.32, "cells": 6}, "refractive_index": {"mean": 2.746, "standard_error": 0.03, "cells": 4}, "static_dielectric_constant": {"mean": 9.578, "standard_error": 0.491, "cells": 4}, "tauc_gap_ev": {"mean": 1.559, "standard_error": 0.074, "cells": 4}, "mean_coordination": {"mean": 2.217, "standard_error": 0.003, "cells": 6}, "mean_bond_length_angstrom": {"mean": 2.399, "standard_error": 0.001, "cells": 6}, "formation_energy_ev_per_atom": {"mean": 0.022, "standard_error": 0.003, "cells": 6}, "reuss_lower_bound_on_youngs_modulus_gpa": 10.819, "neighbours": {"As": {"Se": {"number": 2.985, "median_distance_angstrom": 2.426}}, "Se": {"As": {"number": 0.842, "median_distance_angstrom": 2.426}, "Se": {"number": 1.154, "median_distance_angstrom": 2.357}}}, "spectrum": {"note": "Near and below the gap it includes the defect states that so fast a quench leaves.", "photon_energy_ev": [0.6, 1.1, 1.6, 2.1, 2.6, 3.1, 3.6, 4.1, 4.6], "epsilon_2": [0.0, 0.0, 0.136, 1.968, 5.239, 7.595, 8.827, 9.079, 8.755]}, "notes_on_the_results": {"remarks": ["HSE06's highest filled and lowest empty levels at Γ, which may be a defect's, lie 1.56, 1.95, 1.48, 1.86 eV apart in the cells. It puts the six levels on each side of the gap 0.57 eV further apart, on average, than r²SCAN does.", "The cells' own indices are 2.817, 2.678, 2.769, 2.717, and those cells' mean density is 4.298 g/cm³."]}, "run_times": ["melt and quench on a learned NEP in LAMMPS, and an anneal on PET-MAD-S 1.6, 6 runs (100 atoms): 903 to 1,246 s each on 4 vCPUs (AMD EPYC).", "r²SCAN+rVV10 relaxation in VASP, 6 runs (100 atoms): 630 to 1,964 s each on 16 vCPUs (AMD EPYC, Intel Xeon).", "r²SCAN response to a field in VASP, 4 runs (100 atoms): 1,509 to 1,774 s each on 16 vCPUs (AMD EPYC).", "r²SCAN+rVV10 force constants in VASP, 4 runs (100 atoms): 351 to 627 s each on 16 vCPUs (AMD EPYC, Intel Xeon).", "r²SCAN+rVV10 elastic constants in VASP, 6 runs (100 atoms): 636 to 1,133 s each on 16 vCPUs (AMD EPYC).", "HSE06 levels in VASP, 4 runs (100 atoms): 142 to 315 s each on 16 vCPUs (AMD EPYC, Intel Xeon).", "r²SCAN optical spectrum in VASP, 4 runs (100 atoms): 361 to 543 s each on 16 vCPUs (AMD EPYC, Intel Xeon)."]}